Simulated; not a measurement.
{"formula": "RbPaOSe2", "space_group": "P2_1/m", "property": "band gap", "method": {"name": "HSE06, without phonons or spin–orbit coupling, but for the values that name the coupling", "program": "dft", "known_error": "In our three tests on gaps that end in an empty f level, HSE06 without spin–orbit coupling lay 0 to 1.1 eV above the measured optical gap."}, "notes": ["The change that spin–orbit coupling makes to the gap is from HSE06 made self-consistent with it.", "Coordinates of k are in the reciprocal axes of the conventional cell.", "The remaining notes are on the crystal's structure and ground state.", "Few compounds of Pa have been made, so a missing competing phase is likelier than usual."], "structure": {"cell": {"a": 7.732, "b": 4.278, "c": 9.234, "beta": 106.03}, "sites": [["Rb", "2e", 0.1886, 0.25, 0.3103], ["Pa", "2e", 0.305, 0.25, 0.8202], ["O", "2e", 0.0554, 0.25, 0.7638], ["Se", "2e", 0.663, 0.25, 0.3692], ["Se", "2e", 0.6897, 0.25, 0.9616]], "relaxed_in": "r²SCAN+rVV10", "starting_structure": "a calculated one from the Alexandria database"}, "values": {"band_gap_eV": 3.11, "gap_type": "direct", "valence_top_at": "zone-boundary point k = (0.5, 0, 0)", "conduction_bottom_at": "zone-boundary point k = (0.5, 0, 0)", "least_direct_gap_eV": 3.11, "band_gap_with_spin_orbit_eV": 3.04, "gap_type_with_spin_orbit": "indirect, but nearly direct", "least_direct_gap_with_spin_orbit_eV": 3.06}, "ground_state": {"method": "r²SCAN+rVV10", "program": "dft", "energy_above_hull_meV_per_atom": 62, "band_gap_eV": 2.26, "band_gap_with_spin_orbit_eV": 2.08, "magnetic_order": "none"}, "notes_on_the_results": {"notes": ["The valence bands are as high at a point near k = (0.2, 0.05, 0.12), to within 0.01 eV."]}, "run_times": {"this_property": ["HSE06 single point with band energies, 2 runs (10 atoms): 52 s (12 k-points, bands at 4 k-points) and 90 s (36 k-points, bands at 8 k-points) on 16 vCPUs.", "HSE06+SOC single point with band energies (10 atoms, 12 k-points, bands at 4 k-points): 4.7 min on 16 vCPUs (Intel Xeon).", "Together these used 1.9 vCPU-hours."]}}